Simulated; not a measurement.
{"formula": "TiPd9Sb2", "space_group": "P4/mmm", "property": "Bader charges", "method": {"name": "r²SCAN, with Bader's analysis of the density", "program": "our DFT code", "known_error": "In our tests on over 100 crystals, our DFT code's and VASP's mean charges of an element differed by 0.01 e in the median, and by about 0.3 e at most, in perchlorates, where our DFT code's match a calculation with all the electrons."}, "notes": ["Sites are numbered by element in the order of the structure's list, and are given only where an element's atoms differ by 0.05 e or more.", "A Bader charge is not an oxidation state: in a salt it's usually smaller, and in an alloy it also counts how the atoms share the space.", "Our own script averages the atoms' charges, and gives any maximum of the density on a bond between two like atoms of a non-metal or metalloid to those atoms.", "Electrons between the atoms, as in an electride, count as an atom's unless the density has a maximum there.", "The values leave out spin–orbit coupling."], "structure": {"cell": {"a": 3.979, "c": 11.937}, "sites": [["Ti", "1a", 0, 0, 0], ["Pd", "1c", 0.5, 0.5, 0], ["Pd", "2e", 0, 0.5, 0.5], ["Pd", "2h", 0.5, 0.5, 0.3294], ["Pd", "4i", 0, 0.5, 0.1569], ["Sb", "2g", 0, 0, 0.331]], "relaxed_in": "r²SCAN", "starting_structure": "a calculated one from the Alexandria database"}, "values": {"mean_charges_e": {"Ti": 1.59, "Pd": -0.31, "Sb": 0.58}, "charges_of_unlike_sites_e": {"Pd1": -0.43, "Pd2": -0.21, "Pd3": -0.23, "Pd4": -0.36}, "mean_basin_volumes_Å3": {"Ti": 9.7, "Pd": 16.1, "Sb": 17.4}}, "ground_state": {"method": "r²SCAN", "program": "our DFT code", "energy_above_hull_meV_per_atom": 49, "magnetic_order": "none"}, "run_times": {"this_property": ["Our DFT code, r²SCAN single point with Bader charges (12 atoms, 486 k-points): 79 s on 4 vCPUs (Intel Xeon)."]}}